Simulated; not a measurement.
{"formula": "Na5Y4Si4O16F", "space_group": "I-4", "property": "relaxed structure and formation energy", "method": {"name": "r²SCAN", "program": "dft", "known_error": "On oxides and halides in our tests, it missed measured formation enthalpies by 0.07 eV per atom and volumes by 1% on average. Its competing phases and elements may have used any of our builds. Put on one zero, their energies agreed within 0.13 meV per atom in nine of ten, but about one magnetic run in fifty ended in another state."}, "notes": ["A learned potential took the relaxation's first steps, and DFT finished it. No distortion of lower symmetry was looked for, except any that an order of spins or orbitals brings, so the crystal may be unstable against one.", "The hull is built from a list of measured and predicted phases of these elements, in the same method. Most of those were relaxed by a learned potential and then loosely by DFT, which in a few left the potential's cell as it was.", "In our tests the cohesive energies of 22 transition metals missed by 0.4 eV per atom on average, and a compound carries its elements' errors in proportion.", "A label such as Na1 counts that element's sites, in the structure's order.", "Our list of phases has no other structure of this formula, so none was compared.", "The gap in r²SCAN is typically 20 to 30% too narrow, by our tests."], "structure": {"cell": {"a": 11.556, "c": 5.401}, "sites": [["Na", "2a", 0, 0, 0], ["Na", "8g", 0.0891, 0.3946, 0.489], ["Y", "8g", 0.1154, 0.8177, 0.476], ["Si", "8g", 0.1037, 0.2471, 0.9887], ["O", "8g", 0.0338, 0.2076, 0.741], ["O", "8g", 0.0486, 0.1853, 0.2316], ["O", "8g", 0.1093, 0.3873, 0.0183], ["O", "8g", 0.2036, 0.7638, 0.0667], ["F", "2b", 0, 0, 0.5]], "relaxed_in": "r²SCAN", "before_relaxation": {"source": "a calculated one from the Materials Project", "space_group": "I-4", "cell": {"a": 11.694, "c": 5.457}, "sites": [["Na", "2a", 0, 0, 0], ["Na", "8g", 0.0894, 0.3951, 0.4905], ["Y", "8g", 0.1159, 0.8175, 0.4763], ["Si", "8g", 0.1035, 0.2472, 0.9891], ["O", "8g", 0.0335, 0.2065, 0.7424], ["O", "8g", 0.0486, 0.1869, 0.234], ["O", "8g", 0.1094, 0.3873, 0.0165], ["O", "8g", 0.2038, 0.7644, 0.0663], ["F", "2b", 0, 0, 0.5]]}}, "values": {"formation_energy_eV_per_atom": -3.197, "energy_above_hull_meV_per_atom": 3, "cohesive_energy_eV_per_atom": 6.09, "band_gap_eV": 5.69, "gap_is_direct": false, "least_direct_gap_eV": 5.73, "density_g_per_cm3": 3.95, "volume_Å3_per_atom": 12.02, "magnetic_order": "none", "dimensions_of_bonding": 3, "is_polar": false, "nearest_neighbours_Å": {"Si–O": 1.62, "Y–O": 2.26, "Na–O": 2.33, "Y–F": 2.5}, "neighbours": {"Na1": "8 O (4 at 2.54 and 4 at 2.80 Å) and 2 F at 2.70 Å", "Na2": "7 O at 2.33 to 2.87 Å [1 more O at 3.20 Å]", "Y": "7 O at 2.26 to 2.51 Å and 1 F at 2.50 Å", "Si": "4 O (1 at 1.62, 2 at 1.63 and 1 at 1.64 Å) [SiO₄ tetrahedron, angles 103 to 112°]", "O1 and O2": "1 Si at 1.62 to 1.63 Å, 2 Y at 2.26 to 2.35 Å and 2 Na at 2.54 to 2.83 Å", "O3": "1 Si at 1.63 Å, 4 Na (3 at 2.33 to 2.55 and 1 at 2.87 Å) and 1 Y at 2.41 Å", "O4": "1 Si at 1.64 Å, 1 Na at 2.34 Å and 2 Y at 2.35 and 2.51 Å", "F": "4 Y at 2.50 Å and 2 Na at 2.70 Å"}, "shortest_distances_of_other_pairs_Å": {"Y–Si": 2.94, "Na–Si": 3.07, "Na–Na": 3.19, "Na–Y": 3.41, "Y–Y": 3.54}, "lowest_mixture_of_other_formulas": [{"formula": "NaYSiO4", "space_group": "Pnma", "share_of_atoms": 0.933, "formation_energy_eV_per_atom": -3.218, "structure_is_from": "the Materials Project"}, {"formula": "NaF", "space_group": "Fm-3m", "share_of_atoms": 0.067, "formation_energy_eV_per_atom": -2.951, "structure_is_from": "the Materials Project"}], "energy_above_that_mixture_meV_per_atom": 3}, "notes_on_the_results": {"notes": ["Through its 8 O and 2 F, Na1 shares faces with 8 Y, edges with 4 Si, and corners with 10 Na. Through its 7 O, Na2 shares faces with 2 Y, edges with 5 Na, 1 Y and 2 Si, and corners with 4 Na, 2 Y and 3 Si. Through its 7 O and 1 F, Y shares faces with 4 Na and 2 Y, edges with 1 Na and 2 Si, and corners with 2 Na, 3 Y and 3 Si. Through its 4 O, Si shares edges with 3 Na and 2 Y, and corners with 3 Na and 3 Y.", "The formation energy is relative to bcc Na, hcp Y (ferromagnetic in r²SCAN, unlike the real metal; the moments lower that metal by about 40 meV per Y atom), diamond Si, O₂ molecules and F₂ molecules.", "The relaxed crystal is itself among the listed phases, one from the Materials Project, and the Materials Project or the COD lists a sample in its space group.", "No moments survive from a start with parallel spins.", "The band gap is indirect, from a point near k = (0, 0, 0.16) to Γ. At their nearest, the two edges' k-points lie 0.19 Å⁻¹ apart. The least direct gap lies at Γ. Here k is in the reciprocal axes of the conventional cell."]}, "run_times": {"relaxation_and_ground_state": ["r²SCAN single point (30 atoms, 24 k-points, spin-polarised): 33 s on 4 vCPUs (AMD EPYC).", "r²SCAN single point (30 atoms, 160 k-points): 18 s on 16 vCPUs (AMD EPYC).", "r²SCAN relaxation (30 atoms, 24 k-points, 5 steps): 11 s on 16 vCPUs (AMD EPYC).", "r²SCAN single point with band energies (30 atoms, 24 k-points, bands at 37 k-points): 16 s on 16 vCPUs (AMD EPYC).", "r²SCAN single point with band energies (30 atoms, 24 k-points, bands at 9 k-points): 27 s on 4 vCPUs (AMD EPYC).", "Together these used 16 vCPU-minutes."]}}